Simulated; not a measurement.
{"formula": "NpZrN2Te", "space_group": "P2_1/m", "property": "altermagnetism and spin splitting", "method": {"name": "r²SCAN", "program": "dft", "known_error": "Its classing of a given order agreed with a second analysis for all 137 antiferromagnets in our tests, so it is as sure as the calculated order and structure."}, "notes": ["These values belong to the calculated collinear order, which may well not be the real one, and another order would have others.", "In the calculated order, spins are opposed in half of the Np–Np pairs at 3.54 Å and in all at 4.02 Å. The real crystal's pattern can be another.", "The values leave out spin–orbit coupling.", "The remaining notes are on the crystal's structure and ground state.", "A partly filled 5f shell has several states in r²SCAN, and a calculation can end in one that is up to 0.1 eV per atom above the lowest, with another gap and another ranking of the magnetic orders.", "The moments on neptunium are the spins alone, without the orbital moment, which opposes the spin and is usually as large or larger. The real moments on neptunium, and their order, may be quite different, or they may vanish.", "r²SCAN puts the filled 5f levels of neptunium too high and the empty ones too low, so the real gap may be much wider than r²SCAN's.", "r²SCAN can choose the wrong magnetic order, or give one to a crystal that really has none."], "caution": "The crystal's structure or ground state is in some doubt; see the notes after the results.", "structure": {"cell": {"a": 6.79, "b": 4.022, "c": 7.574, "beta": 107.91}, "sites": [["Np", "2e", 0.1746, 0.25, 0.4269], ["Zr", "2e", 0.138, 0.25, 0.9112], ["N", "2e", 0.9747, 0.25, 0.6186], ["N", "2e", 0.9925, 0.25, 0.1197], ["Te", "2e", 0.5414, 0.25, 0.2346]], "relaxed_in": "r²SCAN", "starting_structure": "a calculated one from the Alexandria database"}, "values": {"is_altermagnet": false, "largest_spin_moment_within_a_sphere_μB": 2.53}, "ground_state": {"method": "r²SCAN", "program": "dft", "energy_above_hull_meV_per_atom": 0, "magnetic_order": "antiferromagnetic"}, "notes_on_the_results": {"notes": ["It isn't an altermagnet, since a translation takes one spin's atoms to the other's, which makes the two spins' bands the same at every k-point. None of the orders that were searched is one.", "The remaining notes are on the crystal's structure and ground state.", "In its magnetic order, a distortion strains the crystal by up to 0.3%, which is averaged out in the structure that is given."]}}